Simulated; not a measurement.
{"formula": "HfAgAuIn", "space_group": "F-43m", "property": "orbital make-up of the electronic states", "method": {"name": "r²SCAN, with Löwdin's projections of the states", "program": "our DFT code", "known_error": "In our tests on 61 crystals, our DFT code and VASP agreed within 0.05 eV on a centre and 1 point on a share nine times in ten, but another choice of orbitals often changes a share by 10 to 60% of itself, and typically moves a centre by 0.1 eV, or by 0.3 for an early metal's d and 0.7 for a metal's p."}, "notes": ["Our DFT code projects the states on free atoms' orbitals, made orthogonal by Löwdin's method, and our own script averages over energy, so counts and shares are approximate.", "A shell's centre is the mean energy of the middle 80% of its filled states, over all its element's atoms, and its marks are the means around their 10% and 90% points. Its count includes its share of the bonds, so a formally empty shell has one too.", "Energies are from the Fermi level, and states are counted down to −12 eV, or −17 for Hf 5d, In 5s and In 5p. A shell may have gaps between its marks, so its centre is a mean and needn't be a level. Weight in a distant band can pull a mark far out, and the centre too.", "Densities of states are of both spins, and are converged to about 5%, except beside narrow peaks and in dips. Those at the Fermi level are averaged over about 0.1 eV, so beside a steep edge they take in its tail.", "The rest of the states lies in shells that aren't named, such as most elements' outer s, or in no orbital, as between the atoms. Most metals' empty p shells aren't projected on, so their neighbours' counts and shares take in part of that weight.", "These states are calculated without spin–orbit coupling, which would split Au 5d, Hf 5d and In 5p."], "values": {"filled_shells": {"Hf 5d": {"electrons_per_atom": 3.2, "centre_eV": -3.08, "lower_mark_eV": -7.0, "upper_mark_eV": -0.6}, "Ag 4d": {"electrons_per_atom": 9.7, "centre_eV": -6.02, "lower_mark_eV": -6.8, "upper_mark_eV": -4.9}, "Au 5d": {"electrons_per_atom": 9.5, "centre_eV": -5.81, "lower_mark_eV": -6.7, "upper_mark_eV": -4.5}, "In 5s": {"electrons_per_atom": 1.2, "centre_eV": -7.1, "lower_mark_eV": -9.3, "upper_mark_eV": -2.8}, "In 5p": {"electrons_per_atom": 2.7, "centre_eV": -3.88, "lower_mark_eV": -7.4, "upper_mark_eV": -1.1}}, "states_at_the_fermi_level_per_eV_per_atom": 0.31, "mean_states_per_eV_per_atom_in_ranges_from_the_fermi_level": {"−1.5 to 0 eV": 0.33, "−0.3 to 0 eV": 0.27, "0 to 0.3 eV": 0.41, "0 to 1.5 eV": 0.77}, "shares_at_the_fermi_level_percent": {"Hf 5d": 55, "In 5p": 15, "Au 5d": 7, "Ag 4d": 2, "In 5s": 1, "the rest": 18}, "states_at_the_fermi_level_per_eV_per_atom_of_its_element": {"Hf 5d": 0.69, "Ag 4d": 0.031, "Au 5d": 0.093, "In 5s": 0.018, "In 5p": 0.19}}, "structure": {"cell": {"a": 6.725}, "sites": [["Hf", "4a", 0, 0, 0], ["Ag", "4c", 0.25, 0.25, 0.25], ["Au", "4d", 0.75, 0.75, 0.75], ["In", "4b", 0.5, 0.5, 0.5]], "relaxed_in": "r²SCAN", "starting_structure": "a calculated one from the Alexandria database"}, "ground_state": {"method": "r²SCAN", "program": "our DFT code", "energy_above_hull_meV_per_atom": 130, "magnetic_order": "none"}, "notes_on_the_results": {"notes": ["Within 1.5 eV of the Fermi level the density of states, per eV and atom and averaged over about 0.1 eV, is highest (1.82) at +1.25 eV. It stays above half of that from +0.98 to +1.48 eV. Within 1.5 eV of the Fermi level it is lowest (0.21) at −0.45 eV."]}, "run_times": {"this_property": ["Our DFT code, r²SCAN single point with density of states (4 atoms, 9×9×9 k-mesh, 17×17×17 k-mesh for the density of states): 24 s on 4 vCPUs (Intel Xeon)."]}}